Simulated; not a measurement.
{"formula": "Cu3Al4PaO12", "space_group": "Im-3", "property": "band gap", "method": {"name": "HSE06, without phonons or spin–orbit coupling", "program": "The DFT code, with its own PAW data", "known_error": "In our tests on nine magnetic oxides of copper, HSE06's gap was always wider than the measured one, by 1.4 eV on average."}, "notes": ["Spin–orbit coupling, which is left out, may narrow this gap, as it does those of UO₃'s forms by 0.4 to 1.0 eV (Wei et al., 2025).", "Without it, HSE06's gaps for four of those are 0.3 to 1.3 eV wider than the measured ones.", "HSE06 can hold up moments and open a false gap in a compound of more than divalent copper that is really a metal.", "HSE06 with spin–orbit coupling isn't set up here for magnets.", "The remaining notes are on the crystal's structure and ground state.", "Few compounds of Pa have been made, so a missing competing phase is likelier than usual.", "Without a U, r²SCAN can turn an insulating oxide or halide with moments into a metal.", "r²SCAN can give a metal moments that are too large, or that the real one lacks, and can choose the wrong order."], "caution": "The crystal's structure or ground state is in some doubt; see the notes after the results.", "values": {"band_gap_eV": 0.83, "gap_type": "between opposite spins", "least_direct_gap_eV": null, "band_gap_with_spin_orbit_eV": null, "sizes_of_the_largest_moments_within_atomic_spheres_μB": {"Cu": 0.75}}, "structure": {"cell": {"a": 7.162}, "sites": [["Cu", "6b", 0, 0.5, 0.5], ["Al", "8c", 0.25, 0.25, 0.25], ["Pa", "2a", 0, 0, 0], ["O", "24g", 0, 0.1766, 0.2952]], "relaxed_in": "r²SCAN", "starting_structure": "a calculated one from the Alexandria database"}, "ground_state": {"method": "r²SCAN", "program": "dft", "energy_above_hull_meV_per_atom": 40, "band_gap_eV": 0.0, "band_gap_with_spin_orbit_eV": 0.0, "magnetic_order": "ferromagnetic", "kind_of_order_is_decided_in_this_method": false}, "notes_on_the_results": {"notes": ["The valence top is in the majority spin, and the conduction bottom in the other.", "By itself the majority spin has a gap of 0.90 eV, and the minority spin one of 1.44.", "The band edges were sought over the whole zone, but the least direct gap wasn't.", "HSE06's state is the lowest that the DFT code found in a search among other orbitals, spin states and valences, in the ground state's cell and magnetic order.", "It lies 9.8 meV per atom below the state that HSE06 reaches without a search, which has no gap.", "Atoms of Cu whose moments are alike in size in r²SCAN, at about 0.47 μB, have from 0.02 to 0.75 μB in it.", "Its electrons have less symmetry than the structure, which wasn't relaxed in that state.", "A distortion would probably widen the gap.", "The search can miss a lower state, and doesn't try orders of the charges or orbitals that need a larger cell.", "The gap is from a k-mesh of 125 points, and changes by under 1% on one of 343.", "The structure was relaxed as a metal's, since r²SCAN leaves it no gap.", "The remaining notes are on the crystal's structure and ground state.", "The magnetic order is undecided, since the lowest states are too close to rank with confidence.", "The ground state's Fermi level lies about 0.1 eV above a gap of about 0.6 eV, with 2 electrons between them for every 20 atoms, and less than 0.1 eV below a gap of about 1.1 eV, with 1 hole between them for every 20 atoms."]}, "run_times": {"this_property": ["HSE06 single point (20 atoms, 5×5×5 k-mesh, spin-polarised): 48 s on 16 vCPUs (Intel Xeon).", "HSE06 search for a lower state of the electrons (20 atoms, 5×5×5 k-mesh, spin-polarised): 16 min on 16 vCPUs (Intel Xeon).", "HSE06 single point with a search for the band edges (20 atoms, 5×5×5 k-mesh, spin-polarised): 60 s on 16 vCPUs (Intel Xeon).", "HSE06 single point with a search for the band edges, on a denser k-mesh (20 atoms, 7×7×7 k-mesh, spin-polarised): 5.3 min on 16 vCPUs (Intel Xeon).", "Together these used 6.2 vCPU-hours."]}}